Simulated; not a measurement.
{"formula": "K2AuP", "space_group": "Cmcm", "property": "point defect", "of": {"defect": "S on P's site"}, "method": {"name": "r²SCAN+rVV10 supercell at one k-point, searched from several starting structures in PBEsol, corrected for its size, and set against HSE06's band edges", "program": "VASP 6.6.1, with our DFT code for the band edges and the permittivity, and pydefect 0.10.1 for the correction"}, "notes": ["Charges from +1 to −1 were calculated, in a supercell of 48 atoms whose images lie 9.7 Å apart. There, at one mean-value k-point, away from Γ, VASP relaxed eleven defect structures with PBEsol, and then, with r²SCAN+rVV10, the best at each charge that the defect held. A relaxation stops, often at its first step in the second functional, once it is predicted to gain under 4 meV more in the first or 8 meV in the second, and that gain is counted. One that runs out of steps may have up to 50 meV left. The size correction (after Kumagai and Oba) uses a static permittivity of 7.5 to 15.5 by axis.", "Only the nearest neighbours are listed, so longer bonds may be left out.", "The remaining notes are on the crystal's structure and ground state.", "The gap in r²SCAN+rVV10 is typically 20 to 30% too narrow, by our tests."], "structure": {"cell": {"a": 9.68, "b": 7.396, "c": 6.086}, "sites": [["K", "8g", 0.1716, 0.3541, 0.25], ["Au", "4a", 0, 0, 0], ["P", "4c", 0, 0.7485, 0.25]], "relaxed_in": "r²SCAN+rVV10", "starting_structure": "a measured one from the Crystallography Open Database"}, "values": {"host_band_gap_eV": 1.49, "stable_charges": [1, 0], "transition_levels": [{"charges": "+1/0", "above_valence_band_eV": 1.46, "below_conduction_band_eV": 0.03, "kind": "shallow donor"}], "formation_energy_with_fermi_level_at_valence_band_top_eV": {"+1": 0.1, "0": 1.55, "-1": 3.2}, "formation_energy_with_fermi_level_in_mid_gap_eV": 0.84, "growth_for_these_energies": {"favours_the_defect": "most", "chemical_potentials_from_elements_at_0_K_eV": {"S": -2.81, "P": -1.12}, "in_equilibrium_with": ["solid K₃Au₃P₂ (structure by analogy)", "solid KAu₂ from the Materials Project", "solid K₂S from the Materials Project"]}}, "ground_state": {"method": "r²SCAN+rVV10", "program": "our DFT code", "energy_above_hull_meV_per_atom": 0, "magnetic_order": "none"}, "notes_on_the_results": {"notes": ["Aligned by the mean electrostatic potential, HSE06's valence-band top lies 0.30 eV below r²SCAN+rVV10's, and its conduction-band bottom 0.08 eV above r²SCAN+rVV10's, whose gap is 1.11 eV with the supercell's settings. These values leave out spin–orbit coupling, which narrows the ground state's gap by 0.10 eV. Unless it is said below, a deep level stays put while those edges move, so its depth changes by that edge's shift.", "The level (+1/0) is shallow: no deeper state of its electron was found by a search that began in PBEsol, and a hydrogen-like model with a calculated band mass of 0.3 free-electron masses binds it by roughly 0.035 eV. No negative state was found to be stable in the gap (though the crossing (+1/−1) lies only 0.06 eV inside the conduction band).", "At a charge of +1, it has 2 Au at 2.44 Å and 4 K at 3.27 to 3.32 Å, where P had 2 Au at 2.40 Å and 4 K at 3.27 to 3.36 Å.", "At a charge of −1 it or the atoms near it can rearrange, but the best such structure that was found misses being stable by 0.15 eV where it comes nearest: it has 8 K at 2.98 to 3.46 Å and 1 Au at 3.00 Å, where P had 2 Au at 2.40 Å and 6 K at 3.27 to 3.55 Å (of which 1 Au is now 3.71 Å away), and lies 0.6 Å off the site, and one Au atom has moved 0.8 Å away from the defect's site."], "on_the_method": {"known_error": "Twenty donors' levels were 0.15 eV from measured ones on average, but the seven deeper than 0.1 eV were 0.4 off and the worst 1.4; formation energies were 0.5 eV off for Schottky and Frenkel pairs, nearly all in halides, and a like calculation of neutral oxygen vacancies was 0.8 eV off."}}, "run_times": {"this_property": ["Our DFT code, r²SCAN single point, 2 runs (8 atoms): 8 s (48 k-points) and 9 s (180 k-points) on 4 vCPUs (AMD EPYC).", "Our DFT code, r²SCAN single point with band energies, 2 runs (8 atoms, 48 k-points): 8 s (bands at 8 k-points) and 9 s (bands at 70 k-points) on 4 vCPUs (AMD EPYC).", "Our DFT code, HSE06 single point with band energies (8 atoms, 105 k-points, bands at 1 k-point): 71 s on 16 vCPUs (AMD EPYC).", "Our DFT code, r²SCAN single point with band energies (8 atoms, 105 k-points, bands at 4 k-points): 8 s on 4 vCPUs (AMD EPYC).", "Our DFT code, r²SCAN DFPT Γ-point phonons, permittivity and Born charges with their ground state (8 atoms, 5×5×5 k-mesh, further k-points of its own for the field's response): 44 s on 16 vCPUs (AMD EPYC).", "pydefect, finite-size charge corrections, 10 runs: 2 to 3 s each on 4 vCPUs (AMD EPYC), summing to 21 s.", "Its runs, timed or not, include those on the perfect crystal, and any on an element, but not those behind its hull of competing phases."]}}